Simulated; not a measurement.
{"formula": "CeNiNpO6", "space_group": "P-31c", "property": "magnetic ground state among collinear orders", "method": {"name": "r²SCAN+U (U = 1 eV on Ce, 2.4 eV on Ni and 1 eV on Np)", "program": "dft", "known_error": "On oxides and halides with a U in our tests, it told rightly whether a magnet has a net moment or is an antiferromagnet in 158 of 184, missed measured ordered moments by 0.3 μB on average, and gave an order to 10 of 11 that really have none."}, "notes": ["The moments are spins alone, and a site's is that within a sphere whose radius is about 0.4 of its atom's shortest bond.", "The values with spin–orbit coupling rest on a further run, with no atom moved and the spins started along c. All the others leave it out. A small change in an actinide's spin doesn't show that the coupling matters little.", "The moments on neptunium are the spins alone, without the orbital moment, which opposes the spin and is usually as large or larger. The real moments on neptunium, and their order, may be quite different, or they may vanish.", "In our tests on oxides, the gap in r²SCAN with a U missed measured ones by 0.5 eV on average, and was about as often too wide as too narrow.", "With spin–orbit coupling a gap in r²SCAN+U is usually too narrow, so it needn't be nearer the real one than the gap without."], "caution": "Some of these results are doubtful; see the notes after them.", "values": {"magnetic_order": "ferrimagnetic", "kind_of_order_is_decided_in_this_method": false, "net_moment_μB_per_formula_unit": 1.0, "magnetisation_T": 0.097, "site_moments_μB": {"Ce": 0.07, "Ni": 1.67, "Np": -1.07, "O": 0.08}, "with_spin_orbit": {"sizes_of_spin_moments_μB": {"Ni": 1.67, "Np": 0.99}, "net_spin_moment_μB_per_formula_unit": 1.05}, "without_it_on_the_same_k_points": {"sizes_of_spin_moments_μB": {"Ni": 1.67, "Np": 1.07}, "net_spin_moment_μB_per_formula_unit": 1.0}, "list_of_orders": [{"order": "the ground state's order (spins opposed in all of the Ni–Np pairs at 3.04 Å and all at 5.02 Å)", "energy_meV_per_magnetic_atom": -8.7}, {"order": "spins opposed in all of the Ni–Np pairs at 3.04 Å and half at 5.02 Å", "energy_meV_per_magnetic_atom": -8.5}, {"order": "spins opposed in all of the Ni–Np pairs at 3.04 Å and none at 5.02 Å", "energy_meV_per_magnetic_atom": -8.4}, {"order": "spins opposed in 2/3 of the Ni–Np pairs at 3.04 Å and none at 5.02 Å", "energy_meV_per_magnetic_atom": -5.6}, {"order": "parallel spins", "energy_meV_per_magnetic_atom": 0}]}, "structure": {"cell": {"a": 5.268, "c": 10.033}, "sites": [["Ce", "2b", 0, 0, 0], ["Ni", "2c", "1/3", "2/3", 0.25], ["Np", "2d", "2/3", "1/3", 0.25], ["O", "12i", 0.0012, 0.3464, 0.6362]], "relaxed_in": "r²SCAN+U (U = 1 eV on Ce, 2.4 eV on Ni and 1 eV on Np)", "starting_structure": "a calculated one from the Alexandria database"}, "ground_state": {"method": "r²SCAN+U", "program": "dft", "energy_above_hull_meV_per_atom": 54}, "notes_on_the_results": {"notes": ["By their coarse meshes of k-points, the list's energies can be several meV off.", "The magnetic order is undecided, since the lowest states are too close to rank with confidence. One of them has opposed spins and no net moment, and the values are for another. Spins are opposed in all of the Ni–Np pairs at 3.04 Å.", "This is the lowest state found from 15 collinear starts. The list's distances and energies, per Ni or Np atom, are from rougher runs with fewer k-points, on the structure relaxed from parallel spins. With the full k-points, and relaxed only where that promised a gain, this state lies 8.7 meV per Ni or Np atom below parallel spins. Relaxing this order promised next to no gain, so its structure is the one to which the parallel start relaxed. The gap depends on the order: in r²SCAN+U and on the same k-points, another state, with opposed spins and no net moment, has a gap that is 0.05 eV wider. The list leaves out further states, from −5.2 up.", "The electrons with a U may settle in several states, and this is the lowest that a search found in this cell."]}}